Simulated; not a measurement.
{"formula": "Zr3NbTe8", "space_group": "R-3m", "property": "orbital make-up of the electronic states", "method": {"name": "r²SCAN+rVV10, with Löwdin's projections of the states", "program": "our DFT code", "known_error": "In our tests on 61 crystals, our DFT code and VASP agreed within 0.05 eV on a centre and 1 point on a share nine times in ten, but another choice of orbitals often changes a share by 10 to 60% of itself, and typically moves a centre by 0.1 eV, or by 0.3 for an early metal's d and 0.7 for a metal's p."}, "notes": ["Our DFT code projects the states on free atoms' orbitals, made orthogonal by Löwdin's method, and our own script averages over energy, so counts and shares are approximate.", "A shell's centre is the mean energy of the middle 80% of its filled states, over all its element's atoms, and its marks are the means around their 10% and 90% points. Its count includes its share of the bonds, so a formally empty shell has one too.", "Energies are from the Fermi level, and states are counted down to −17 eV. A shell may have gaps between its marks, so its centre is a mean and needn't be a level. Weight in a distant band can pull a mark far out, and the centre too.", "Densities of states are of both spins, and are converged to about 5%, except beside narrow peaks and in dips. Those at the Fermi level are averaged over about 0.1 eV, so beside a steep edge they take in its tail.", "The rest of the states lies in shells that aren't named, such as most elements' outer s, or in no orbital, as between the atoms. Most metals' empty p shells aren't projected on, so their neighbours' counts and shares take in part of that weight.", "These states are calculated without spin–orbit coupling, which would split Te 5p."], "structure": {"cell": {"a": 7.784, "c": 21.048}, "sites": [["Zr", "9d", 0.5, 0, 0.5], ["Nb", "3b", 0, 0, 0.5], ["Te", "6c", 0, 0, 0.2533], ["Te", "18h", 0.1631, 0.8369, 0.5851]], "relaxed_in": "r²SCAN+rVV10", "starting_structure": "a calculated one from the Alexandria database"}, "values": {"filled_shells": {"Zr 4d": {"electrons_per_atom": 2.9, "centre_eV": null, "lower_mark_eV": null, "upper_mark_eV": -1.0}, "Nb 4d": {"electrons_per_atom": 4.2, "centre_eV": -2.69, "lower_mark_eV": null, "upper_mark_eV": -0.4}, "Te 5s": {"electrons_per_atom": 1.8, "centre_eV": -11.18, "lower_mark_eV": -11.8, "upper_mark_eV": -8.3}, "Te 5p": {"electrons_per_atom": 4.3, "centre_eV": -2.78, "lower_mark_eV": -4.4, "upper_mark_eV": -1.2}}, "states_at_the_fermi_level_per_eV_per_atom": 0.37, "mean_states_per_eV_per_atom_in_ranges_from_the_fermi_level": {"−1.5 to 0 eV": 0.46, "−0.3 to 0 eV": 0.32, "0 to 0.3 eV": 0.47, "0 to 1.5 eV": 0.57}, "shares_at_the_fermi_level_percent": {"Zr 4d": 34, "Nb 4d": 33, "Te 5p": 28, "Te 5s": 1, "the rest": 3}, "states_at_the_fermi_level_per_eV_per_atom_of_its_element": {"Zr 4d": 0.5, "Nb 4d": 1.5, "Te 5s": 0.007, "Te 5p": 0.16}}, "ground_state": {"method": "r²SCAN+rVV10", "program": "our DFT code", "energy_above_hull_meV_per_atom": 44, "magnetic_order": "none"}, "notes_on_the_results": {"notes": ["Part of Zr 4d lies far down, among the s bands, which pull its lower mark down to −7.5 eV, and can pull its centre too, which comes out at −2.79 eV, so neither is given as a value.", "Part of Nb 4d lies far down, among the s bands, which pull its lower mark down to −6.6 eV, so that isn't given as a value.", "Within 1.5 eV of the Fermi level the density of states, per eV and atom and averaged over about 0.1 eV, is highest (0.87) at +0.60 eV. It stays above half of that from +0.08 to +0.78 eV. Within 1.5 eV of the Fermi level it is lowest (0.23) at −0.55 eV.", "The remaining notes are on the crystal's structure and ground state.", "The crystal's relaxation began in space group C2/m with 12 atoms in the primitive cell, and ended within 0.03 Å of the higher symmetry of space group R-3m."]}, "run_times": {"this_property": ["Our DFT code, r²SCAN+rVV10 single point with density of states (12 atoms, 6×6×6 k-mesh, 12×12×12 k-mesh for the density of states): 1.7 min on 16 vCPUs (AMD EPYC)."]}}